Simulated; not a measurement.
{"formula": "KP15", "space_group": "P-1", "property": "electric field gradients and quadrupole couplings", "method": {"name": "r²SCAN+rVV10", "program": "dft", "known_error": "In our tests on 74 crystals, 83 quadrupole couplings of various elements lay typically 10% from the measured ones, and within 25% four times in five, though small ones can be far off."}, "notes": ["The gradients are for atoms at rest. Vzz is the tensor's principal value of largest size. A coupling is the size of eQVzz/h, for the isotope's tabulated quadrupole moment Q (Stone, IAEA, INDC(NDS)-0833, 2021). A site's number counts its element's sites in the structure's order.", "The remaining notes are on the crystal's structure and ground state.", "The gap in r²SCAN+rVV10 is typically 20 to 30% too narrow, by our tests."], "values": {"sites": {"K": {"Vzz_1e21_V_per_m2": -1.64, "asymmetry": 0.19, "Vzz_axis": "at 37° to its shortest bond (to P)", "isotope": "39K", "quadrupole_coupling_size_MHz": 2.39, "highest_NQR_line_MHz": 1.2}, "P1": {"Vzz_1e21_V_per_m2": -9.44, "asymmetry": 0.37}, "P2": {"Vzz_1e21_V_per_m2": -9.95, "asymmetry": 0.32}, "P3": {"Vzz_1e21_V_per_m2": -10.2, "asymmetry": 0.05}, "P4": {"Vzz_1e21_V_per_m2": -9.11, "asymmetry": 0.2}, "P5": {"Vzz_1e21_V_per_m2": 10.6, "asymmetry": 0.8}, "P6": {"Vzz_1e21_V_per_m2": -9.55, "asymmetry": 0.24}, "P7": {"Vzz_1e21_V_per_m2": -10.5, "asymmetry": 0.04}, "P8": {"Vzz_1e21_V_per_m2": -9.7, "asymmetry": 0.34}, "P9": {"Vzz_1e21_V_per_m2": -9.51, "asymmetry": 0.39}, "P10": {"Vzz_1e21_V_per_m2": -9.54, "asymmetry": 0.37}, "P11": {"Vzz_1e21_V_per_m2": -9.07, "asymmetry": 0.43}, "P12": {"Vzz_1e21_V_per_m2": -10.4, "asymmetry": 0.03}, "P13": {"Vzz_1e21_V_per_m2": -9.5, "asymmetry": 0.36}, "P14": {"Vzz_1e21_V_per_m2": -9.57, "asymmetry": 0.23}, "P15": {"Vzz_1e21_V_per_m2": -10.6, "asymmetry": 0.05}}}, "structure": {"cell": {"a": 7.182, "b": 9.184, "c": 11.956, "alpha": 89.48, "beta": 78.31, "gamma": 71.67}, "sites": [["K", "2i", 0.216, 0.2902, 0.4974], ["P", "2i", 0.0113, 0.1569, 0.0899], ["P", "2i", 0.021, 0.0688, 0.6765], ["P", "2i", 0.0281, 0.6052, 0.8499], ["P", "2i", 0.1078, 0.7337, 0.1978], ["P", "2i", 0.1156, 0.5998, 0.6663], ["P", "2i", 0.2106, 0.9141, 0.778], ["P", "2i", 0.2489, 0.0053, 0.3169], ["P", "2i", 0.2854, 0.6208, 0.3227], ["P", "2i", 0.3044, 0.0405, 0.1299], ["P", "2i", 0.3131, 0.5155, 0.9113], ["P", "2i", 0.3361, 0.8091, 0.0646], ["P", "2i", 0.3432, 0.7069, 0.6578], ["P", "2i", 0.386, 0.2695, 0.8702], ["P", "2i", 0.4681, 0.4094, 0.2199], ["P", "2i", 0.483, 0.7685, 0.3167]], "relaxed_in": "r²SCAN+rVV10", "starting_structure": "a calculated one from the Materials Project"}, "ground_state": {"method": "r²SCAN+rVV10", "program": "dft", "energy_above_hull_meV_per_atom": 0, "magnetic_order": "none"}, "run_times": {"this_property": ["r²SCAN+rVV10 single point with electric field gradients (32 atoms, 60 k-points): 34 s on 16 vCPUs (Intel Xeon)."]}}